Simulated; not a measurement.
{"formula": "Ni9Pd2Pt", "space_group": "P4/mmm", "property": "band gap", "method": {"name": "HSE06, without phonons or spin–orbit coupling", "program": "dft", "known_error": "In our tests HSE06 closed several narrow gaps, of up to 0.3 eV, and an optical one of 0.75 eV. A zero can also be false where the real crystal has a lower symmetry."}, "notes": ["The remaining notes are on the crystal's structure and ground state.", "r²SCAN can give a metal moments that are too large, or that the real one lacks, and can choose the wrong order."], "structure": {"cell": {"a": 3.616, "c": 10.826}, "sites": [["Ni", "1a", 0, 0, 0], ["Ni", "2e", 0, 0.5, 0.5], ["Ni", "2g", 0, 0, 0.3333], ["Ni", "4i", 0, 0.5, 0.1668], ["Pd", "2h", 0.5, 0.5, 0.3342], ["Pt", "1c", 0.5, 0.5, 0]], "relaxed_in": "r²SCAN", "starting_structure": "a calculated one from the Alexandria database"}, "values": {"band_gap_eV": 0.0}, "ground_state": {"method": "r²SCAN", "program": "dft", "energy_above_hull_meV_per_atom": 28, "band_gap_eV": 0.0, "band_gap_with_spin_orbit_eV": 0.0, "magnetic_order": "ferromagnetic"}, "notes_on_the_results": {"notes": ["Neither spin has a gap at the Fermi level in HSE06."]}, "run_times": {"this_property": ["HSE06 single point with band energies (12 atoms, 128 k-points, bands at 5 k-points, spin-polarised): 4.0 min on 16 vCPUs (Intel Xeon).", "HSE06 single point (12 atoms, 128 k-points, spin-polarised): 83 s on 16 vCPUs (Intel Xeon).", "Together these used 86 vCPU-minutes."]}}